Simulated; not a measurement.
{"material": "Pnnm CuSe₂(101) on P4₂/mnm IrO₂(110)", "family": "joints between two conductors", "design": {"substrate": "IrO2", "film": "CuSe2", "fit": 1}, "method": "One abrupt interface between two stoichiometric slabs in vacuum, at 0 K, with the film strained to the substrate. Indices are on the axes of each space group's standard setting. Each crystal was relaxed beforehand in r²SCAN+rVV10 in VASP. The learned potential PET-MAD ranked its faces and endings, and with D3 chose the arrangement, and but for magnetic metals and some other magnets set the film's thinning and inner displacements and each slab's far face, which DFT holds as they are. r²SCAN+rVV10 in our DFT code (PAW, 480 eV, dipole correction) relaxed up to 6 Å on each side of the interface, and the same atoms of each slab alone, for up to three pairs of endings. The values are those of the pair with the highest work of separation less the cost of its two cuts, which is the potential's less what the bare slabs gain in DFT.", "check_against_measurements": {"summary": "The works were compared with published values for 30 pairs. The 6 pairs of solid elements, whose values rest on estimated surface energies, were 0.27 J/m² off (root mean square), but the 24 of a metal on a carbide, nitride or boride, mostly measured as liquid drops and then raised by 28% (the median by which the solid metals' calculated surface energies exceed their liquids' measured surface tensions), were 1.3 J/m² too high on average, and their differences hardly beat predicting none (1.15 against 1.26 J/m²). The work functions of 41 faces, nearly all of elements, were 0.31 eV off, and 0.11 eV too low on average. Works between other compounds, and the distance, are unchecked. About a fifth of the library was added after this comparison: most of its magnets, ordered alloys and semimetals, every crystal of over 24 atoms, and those with Pr, Nd or a noble gas.", "properties": {"work of separation": {"bar": "missed, with an error in a change of 1.18 J/m², against a bar of 0.45 and 1.44 for predicting no change", "least_change_taken_as_resolved": "1.45 J/m²"}, "contact potential": {"bar": "missed, with an error in a change of 0.41 eV, against a bar of 0.30 and 0.82 for predicting no change", "least_change_taken_as_resolved": "0.45 eV"}}}, "warnings": ["Nothing tests how far the two crystals would react in time, or whether this interface could be grown. Other faces, endings or oxygen contents can give very different values."], "caution": "Some of these results are doubtful; see the notes after them.", "substrate": {"formula": "IrO2", "space_group": "P4_2/mnm", "lattice_lengths_A": [4.47, 4.47, 3.159], "face": "(110)", "cells_in_the_ending": 1, "outer_planes_before_relaxing": "O, Ir₂O₂ at 1.2 Å, O at 2.4 Å", "on_the_relaxed_bare_face": "each element's outermost atom lies at a depth of 0.0 Å for O and 1.2 Å for Ir", "bare_work_function_eV": 6.04}, "film": {"formula": "CuSe2", "space_group": "Pnnm", "lattice_lengths_A": [5.006, 6.195, 3.737], "face": "(101)", "cells_in_the_ending": 1, "outer_planes_before_relaxing": "Se₂, Cu₂ at 0.6 Å, Se₂ at 1.1 Å, Se₂ at 3.0 Å", "on_the_relaxed_bare_face": "each element's outermost atom lies at a depth of 0.0 Å for Se and 0.7 Å for Cu", "note": "The lattice lengths are the unstrained crystal's, and the bare levels the strained film's.", "bare_work_function_eV": 5.27}, "fit": "1 cell of CuSe₂(101) on 2 of IrO₂(110), with [10-1] along [001], in 39.9 Å² and 72 atoms; the film is strained by +2.0% and +1.2% in the plane and −1.7% along its normal", "values": {"work_of_separation_J_per_m2": 1.73, "shortest_distance_across_A": 1.92, "contact_potential_eV": -0.77}, "standard_errors": {}, "definitions": {"work_of_separation_J_per_m2": "The energy to part the interface into two relaxed slabs, with the film still strained.", "shortest_distance_across_A": "The shortest distance between an atom of the substrate and one of the film.", "contact_potential_eV": "The film's work function less the substrate's, on the bare faces that join."}, "search": ["the learned potential PET-MAD, with D3's dispersion, relaxed 32 placings, and has a work of separation of 1.69 J/m² for this one", "IrO₂ ends, before relaxing and in one cell of its face, in O, Ir₂O₂ at 1.2 Å, O at 2.4 Å", "CuSe₂ ends, before relaxing and in one cell of its face, in Se₂, Cu₂ at 0.6 Å, Se₂ at 1.1 Å, Se₂ at 3.0 Å"], "other_endings": [], "bonding": "shortest distance across 1.92 Å (Cu–O, the film's atom first); contacts within 1.17 times their covalent radii and 0.7 Å of both atoms' shortest: Cu–O 5.0 per nm² at 1.92 Å, Se–Ir 5.0 per nm² at 2.37–2.40 Å", "structure": {"cell_A": [[6.318, 0.0, 0.0], [0.0, 6.322, 0.0], [0.0, 0.0, 38.4]], "symbols": "O Ir Ir O O O O Ir Ir O O O O Ir Ir O O O O Ir Ir O O O O Ir Ir O O O O Ir Ir O O O O Ir Ir O O O O Ir Ir O O O Se Se Cu Cu Se Se Se Se Cu Cu Se Se Se Se Cu Cu Se Se Se Se Cu Cu Se Se", "substrate_atoms": 48, "positions_from_the_learned_potential_A": [[6.32, 0.02, 7.47], [6.32, 3.18, 8.7], [1.58, 0.02, 8.62], [1.58, 1.98, 8.58], [1.58, 4.38, 8.58], [6.32, 0.01, 9.87], [6.32, 3.14, 10.62], [0.0, 6.32, 11.81], [1.58, 3.16, 11.82], [1.58, 5.11, 11.81], [1.58, 1.21, 11.82], [0.0, 3.16, 13.04], [0.0, 0.0, 13.78], [6.32, 3.16, 15.0], [1.58, 6.32, 15.01], [1.58, 1.95, 15.0], [1.58, 4.37, 14.99], [6.31, 6.31, 16.21], [6.31, 3.17, 16.94], [0.02, 0.01, 18.24], [1.58, 3.17, 18.17], [1.6, 5.11, 18.15], [1.59, 1.23, 18.14], [6.31, 3.18, 19.39], [3.16, 0.02, 7.47], [3.16, 3.18, 8.7], [4.74, 0.02, 8.62], [4.74, 1.98, 8.58], [4.74, 4.38, 8.58], [3.16, 0.01, 9.87], [3.16, 3.14, 10.62], [3.16, 6.32, 11.81], [4.74, 3.16, 11.82], [4.74, 5.11, 11.81], [4.74, 1.21, 11.82], [3.16, 3.16, 13.04], [3.16, 0.0, 13.78], [3.16, 3.16, 15.0], [4.74, 6.32, 15.0], [4.74, 1.95, 15.0], [4.74, 4.37, 14.99], [3.17, 6.32, 16.22], [3.16, 3.16, 16.94], [3.17, 6.32, 18.23], [4.74, 3.16, 18.18], [4.75, 5.11, 18.23], [4.75, 1.22, 18.2], [3.15, 3.13, 19.4], [3.74, 4.51, 30.93], [0.59, 2.85, 30.92], [2.9, 2.24, 30.18], [6.05, 5.11, 30.18], [2.18, 6.0, 29.96], [5.34, 1.36, 29.96], [5.96, 4.5, 27.84], [2.8, 2.86, 27.84], [5.18, 2.04, 27.47], [2.02, 5.32, 27.47], [4.43, 5.99, 26.86], [1.27, 1.37, 26.86], [1.84, 4.53, 25.05], [4.98, 2.83, 25.03], [1.13, 2.08, 24.53], [4.28, 5.29, 24.43], [0.36, 5.96, 23.98], [3.55, 1.43, 23.85], [3.93, 4.62, 22.03], [0.73, 2.33, 22.18], [2.87, 2.62, 21.27], [5.96, 4.04, 21.08], [2.95, 0.16, 20.59], [0.27, 6.27, 20.57]], "relaxed_positions_A": [[6.32, 0.02, 7.47], [6.32, 3.18, 8.7], [1.58, 0.02, 8.62], [1.58, 1.98, 8.58], [1.58, 4.38, 8.58], [6.32, 0.01, 9.87], [6.32, 3.14, 10.62], [0.0, 6.32, 11.81], [1.58, 3.16, 11.82], [1.58, 5.11, 11.81], [1.58, 1.21, 11.82], [0.0, 3.16, 13.04], [0.0, 0.0, 13.78], [6.32, 3.17, 14.99], [1.58, 6.32, 15.0], [1.58, 1.95, 14.99], [1.58, 4.38, 14.98], [6.31, 6.33, 16.2], [6.31, 3.18, 16.93], [0.01, 0.02, 18.23], [1.58, 3.18, 18.13], [1.59, 5.11, 18.14], [1.58, 1.24, 18.12], [6.32, 3.16, 19.35], [3.16, 0.02, 7.47], [3.16, 3.18, 8.7], [4.74, 0.02, 8.62], [4.74, 1.98, 8.58], [4.74, 4.38, 8.58], [3.16, 0.01, 9.87], [3.16, 3.14, 10.62], [3.16, 6.32, 11.81], [4.74, 3.16, 11.82], [4.74, 5.11, 11.81], [4.74, 1.21, 11.82], [3.16, 3.16, 13.04], [3.16, 0.0, 13.78], [3.16, 3.16, 14.99], [4.74, 6.32, 14.99], [4.74, 1.95, 14.99], [4.74, 4.37, 14.98], [3.17, 6.32, 16.21], [3.16, 3.16, 16.93], [3.17, 6.33, 18.23], [4.74, 3.17, 18.14], [4.74, 5.11, 18.19], [4.75, 1.23, 18.17], [3.15, 3.16, 19.35], [3.73, 4.48, 30.99], [0.58, 2.83, 30.98], [2.89, 2.22, 30.24], [6.04, 5.09, 30.23], [2.17, 5.98, 30.02], [5.34, 1.33, 30.02], [5.95, 4.48, 27.9], [2.79, 2.84, 27.89], [5.18, 2.02, 27.53], [2.01, 5.3, 27.53], [4.42, 5.97, 26.92], [1.26, 1.35, 26.92], [1.85, 4.51, 25.11], [4.99, 2.81, 25.09], [1.16, 2.04, 24.57], [4.28, 5.26, 24.47], [0.37, 5.94, 24.05], [3.57, 1.38, 23.95], [3.95, 4.59, 22.06], [0.79, 2.42, 22.25], [2.82, 2.67, 21.17], [5.96, 4.03, 21.03], [2.93, 0.2, 20.61], [0.2, 6.27, 20.59]], "largest_force_eV_per_A": 0.016}, "notes_on_the_results": {"warnings": ["The joined cell has rearranged, moving an atom of Se in CuSe₂ by 1.7 Å, and another search could end elsewhere."]}, "run_times": ["structure search with the learned potential PET-MAD and D3 (72 atoms): 335 s on 16 vCPUs (AMD EPYC).", "r²SCAN+rVV10 relaxation of a slab in our DFT code, 3 runs (24 to 72 atoms): 59 to 192 s each on 16 vCPUs (AMD EPYC, Intel Xeon).", "r²SCAN+rVV10 single point of a slab in our DFT code, 3 runs (24 to 72 atoms): 35 to 116 s each on 16 vCPUs (AMD EPYC)."]}